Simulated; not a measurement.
{"formula": "Au4Ga2Sn5", "space_group": "C2/m", "property": "electric field gradients and quadrupole couplings", "method": {"name": "r²SCAN", "program": "dft", "known_error": "These runs use's own PAW data, which differ from the ground state's."}, "notes": ["The gradients are for atoms at rest. Vzz is the tensor's principal value of largest size. A coupling is the size of eQVzz/h, for the isotope's tabulated quadrupole moment Q (Stone, IAEA, INDC(NDS)-0833, 2021). A site's number counts its element's sites in the structure's order.", "Spin–orbit coupling is left out, which can move the gradients at and beside Au and Sn. In our tests it moved some heavy elements' by next to nothing, and Bi's in Bi₂Se₃ by over half.", "The remaining notes are on the crystal's structure and ground state.", "r²SCAN puts grey tin, the reference for Sn, about 0.1 eV per atom too far below white tin, the metal (against the real difference in Mehl et al., arXiv:2010.07168). So a metal's formation energy can be about 0.1 eV too high for each Sn atom, as our fit to measured intermetallics also finds, with a wide scatter. That changes its energy above the hull only where elemental Sn is a competing phase."], "caution": "Some of these results are doubtful; see the notes after them.", "values": {"sites": {"Au1": {"Vzz_1e21_V_per_m2": 9.37, "asymmetry": 0.39, "Vzz_axis": "along b", "isotope": "197Au", "quadrupole_coupling_size_MHz": 124, "highest_NQR_line_MHz": 63.5}, "Au2": {"Vzz_1e21_V_per_m2": -3.39, "asymmetry": 0.41, "Vzz_axis": "towards a neighbouring Sn", "isotope": "197Au", "quadrupole_coupling_size_MHz": 44.8, "highest_NQR_line_MHz": 23.0}, "Ga": {"Vzz_1e21_V_per_m2": -2.96, "asymmetry": 0.66, "isotope": "69Ga", "quadrupole_coupling_size_MHz": 12.2, "highest_NQR_line_MHz": 6.55}, "Sn1": {"Vzz_1e21_V_per_m2": -15.6, "asymmetry": 0.46}, "Sn2": {"Vzz_1e21_V_per_m2": 5.39, "asymmetry": 0.23}, "Sn3": {"Vzz_1e21_V_per_m2": -3.23, "asymmetry": 0.97}}}, "structure": {"cell": {"a": 15.705, "b": 3.935, "c": 10.029, "beta": 126.86}, "sites": [["Au", "4i", 0.168, 0, 0.7547], ["Au", "4i", 0.4002, 0, 0.6837], ["Ga", "4i", 0.0421, 0, 0.4156], ["Sn", "2a", 0, 0, 0], ["Sn", "4i", 0.2426, 0, 0.3332], ["Sn", "4i", 0.37, 0, 0.0791]], "relaxed_in": "r²SCAN", "starting_structure": "a calculated one from the Alexandria database"}, "ground_state": {"method": "r²SCAN", "program": "dft", "energy_above_hull_meV_per_atom": 77, "magnetic_order": "none"}, "notes_on_the_results": {"notes": ["At Au2, a coarser mesh of k-points changes the gradient by 10%.", "By Löwdin's projections in the DFT code, Au1's d orbitals hold 9.58 electrons, and dxy + dx²−y² − (dxz + dyz)/2 − dz² is −0.04, with z along the axis of Vzz; Au2's d orbitals hold 9.58 electrons, and dxy + dx²−y² − (dxz + dyz)/2 − dz² is 0.00, with z along the axis of Vzz. These counts move charge from anions to cations, so they compare only between sites with like neighbours, and to about 0.03 electron. A positive imbalance makes Vzz more positive, but uneven p orbitals, which aren't counted, often outweigh it.", "The gradient at Au1 and Au2 is less sure than the known error says. Those of linear gold(I) were 11 to 38% too small, and those of square-planar gold(III) up to 1.9 mm/s off, most of all where the measured one is near zero.", "At Ga, Sn1, Sn2 and Sn3, a coarser mesh of k-points may change the gradient by up to a quarter, or by 0.04 × 10²¹ V/m² where it is small.", "Where the asymmetry is near 1, Vzz's sign and axis say little.", "The remaining notes are on the crystal's structure and ground state.", "The crystal's relaxation began in space group P-1 with 11 atoms in the primitive cell, and ended within 0.03 Å of the higher symmetry of space group C2/m."]}, "run_times": {"this_property": ["r²SCAN single point with electric field gradients (11 atoms, 864 k-points): 2.2 min on 16 vCPUs (Intel Xeon).", "r²SCAN single point with electric field gradients on a coarser k-mesh as a check (11 atoms, 390 k-points): 2.6 min on 4 vCPUs (Intel Xeon).", "r²SCAN single point (11 atoms, 390 k-points): 37 s on 16 vCPUs (AMD EPYC).", "Together these used 56 vCPU-minutes."]}}